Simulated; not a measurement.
{"formula": "Ba3Pd2Al9", "space_group": "Immm", "property": "orbital make-up of the electronic states", "method": {"name": "r²SCAN, with Löwdin's projections of the states", "program": "our DFT code", "known_error": "In our tests on 61 crystals, our DFT code and VASP agreed within 0.05 eV on a centre and 1 point on a share nine times in ten, but another choice of orbitals often changes a share by 10 to 60% of itself, and typically moves a centre by 0.1 eV, or by 0.3 for an early metal's d and 0.7 for a metal's p."}, "notes": ["Our DFT code projects the states on free atoms' orbitals, made orthogonal by Löwdin's method, and our own script averages over energy, so counts and shares are approximate.", "A shell's centre is the mean energy of the middle 80% of its filled states, over all its element's atoms, and its marks are the means around their 10% and 90% points. Its count includes its share of the bonds, so a formally empty shell has one too.", "Energies are from the Fermi level, and states are counted down to −12 eV, or −17 for Ba 5p and Al 3p. A shell may have gaps between its marks, so its centre is a mean and needn't be a level. Weight in a distant band can pull a mark far out, and the centre too.", "Densities of states are of both spins, and are converged to about 5%, except beside narrow peaks and in dips. Those at the Fermi level are averaged over about 0.1 eV, so beside a steep edge they take in its tail.", "The rest of the states lies in shells that aren't named, such as most elements' outer s, or in no orbital, as between the atoms. Most metals' empty p shells aren't projected on, so their neighbours' counts and shares take in part of that weight.", "The empty d shell of Ba is projected on for the shares, and not for the counts.", "The d shell of Ba is wide enough to take in part of the neighbours' states, so its weight at the Fermi level can be too high.", "These states are calculated without spin–orbit coupling, which would split Ba 5p."], "values": {"filled_shells": {"Ba 5p": {"electrons_per_atom": 5.9, "centre_eV": -13.69, "lower_mark_eV": -14.6, "upper_mark_eV": -12.7}, "Pd 4d": {"electrons_per_atom": 9.4, "centre_eV": -3.68, "lower_mark_eV": -5.1, "upper_mark_eV": -2.3}, "Al 3p": {"electrons_per_atom": 2.4, "centre_eV": -2.81, "lower_mark_eV": -7.1, "upper_mark_eV": -0.6}}, "states_at_the_fermi_level_per_eV_per_atom": 0.39, "mean_states_per_eV_per_atom_in_ranges_from_the_fermi_level": {"−1.5 to 0 eV": 0.51, "−0.3 to 0 eV": 0.39, "0 to 0.3 eV": 0.33, "0 to 1.5 eV": 0.41}, "shares_at_the_fermi_level_percent": {"Al 3p": 52, "Ba 5d": 32, "Pd 4d": 7, "the rest": 10}, "states_at_the_fermi_level_per_eV_per_atom_of_its_element": {"Ba 5d": 0.58, "Pd 4d": 0.19, "Al 3p": 0.32}}, "structure": {"cell": {"a": 4.387, "b": 11.87, "c": 12.816}, "sites": [["Ba", "2a", 0, 0, 0], ["Ba", "4i", 0, 0, 0.2935], ["Pd", "4h", 0, 0.2205, 0.5], ["Al", "2d", 0.5, 0, 0.5], ["Al", "8l", 0, 0.3007, 0.1064], ["Al", "8l", 0, 0.3046, 0.317]], "relaxed_in": "r²SCAN", "starting_structure": "a calculated one from the Alexandria database"}, "ground_state": {"method": "r²SCAN", "program": "our DFT code", "energy_above_hull_meV_per_atom": 70, "magnetic_order": "none"}, "notes_on_the_results": {"notes": ["Within 1.5 eV of the Fermi level the density of states, per eV and atom and averaged over about 0.1 eV, is highest (0.64) at the lower end of that range. Within 1.5 eV of the Fermi level it is lowest (0.28) at +0.30 eV."]}, "run_times": {"this_property": ["Our DFT code, r²SCAN single point with density of states, 2 runs (14 atoms, 9×9×9 k-mesh, 16×16×16 k-mesh for the density of states): 69 s to 2.3 min each on 16 vCPUs.", "Of these, the runs added for the analysis of the shells (methods run: r²SCAN) used 18 vCPU-minutes.", "Of these, the runs added for the analysis of the Fermi level (methods run: r²SCAN) used 36 vCPU-minutes.", "A calculation may also rest on runs that weren't added for it."]}}